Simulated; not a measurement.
{"formula": "GdMn12", "space_group": "Imm2", "property": "altermagnetism and spin splitting", "method": {"name": "r²SCAN", "program": "dft", "known_error": "Its classing of a given order agreed with a second analysis for all 137 antiferromagnets in our tests, so it is as sure as the calculated order and structure."}, "notes": ["These values belong to the calculated collinear order, which may well not be the real one, and another order would have others.", "The remaining notes are on the crystal's structure and ground state.", "A non-collinear magnetic order, of which none was calculated, may be lower.", "r²SCAN can give a metal moments that are too large, or that the real one lacks, and can choose the wrong order.", "r²SCAN's large moments on Mn made several metals' volumes over 5% too large in our tests."], "caution": "The crystal's structure or ground state is in some doubt; see the notes after the results.", "values": {"is_altermagnet": false, "largest_spin_moment_within_a_sphere_μB": 7.13}, "structure": {"cell": {"a": 9.089, "b": 9.099, "c": 5.05}, "sites": [["Gd", "2a", 0, 0, 0], ["Mn", "4c", 0.2263, 0, 0.4693], ["Mn", "4c", 0.3523, 0, 0.9584], ["Mn", "4d", 0, 0.2267, 0.5248], ["Mn", "4d", 0, 0.3523, 0.0325], ["Mn", "8e", 0.2468, 0.2551, 0.7439]], "relaxed_in": "r²SCAN", "starting_structure": "a measured one from the Crystallography Open Database"}, "ground_state": {"method": "r²SCAN", "program": "dft", "energy_above_hull_meV_per_atom": 19, "magnetic_order": "antiferromagnetic"}, "notes_on_the_results": {"notes": ["In the calculated order, Mn spins are opposed in all of the Mn1–Mn5 pairs at 2.51 Å and in all of the Mn3–Mn5 pairs at 2.51 Å. In the calculated order, Gd spins are parallel out to 5.05 Å, and opposed in all of the Gd–Gd pairs at 6.91 Å and in none at 9.09 Å. An element's sites are numbered as they come in the structure. The real crystal's pattern can be another.", "It isn't an altermagnet, since a translation takes one spin's atoms to the other's, which makes the two spins' bands the same at every k-point. None of the orders that were searched is one.", "The remaining notes are on the crystal's structure and ground state.", "Its volume ends 17% larger than in the measured structure from which it began, which is beyond the usual error.", "The crystal's structure is within 0.1 Å of space group I-4m2.", "The crystal's relaxation began in space group I4/mmm with 13 atoms in the primitive cell, and didn't keep that symmetry."]}}